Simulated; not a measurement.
{"reaction": "[Au(Me-amd)]2 → 2 Au(Me-amd)", "what": "Splitting the dimer of (N,N'-dimethylacetamidinato)gold, in the gas", "ligands": {"Me-amd": "N,N'-dimethylacetamidinato"}, "about": "Each species is calculated as one uncharged molecule in vacuum, in its lowest form found, whatever its form in a real solid, liquid or vapour. Molecules are chosen to fill series, and some have never been made.", "series": ["Splitting the dimer of M(Me-amd), in the gas", "Splitting the dimer of AuZ, in the gas"], "method": {"program": "The DFT code, in Gaussian basis sets, with all electrons and scalar relativity (X2C).", "structures": "Shapes, conformers and spins were searched with the learned potential OrbMol-v2. The lowest few of each spin were then relaxed in PBE0-D3(BJ), which also gave the harmonic vibrations. That used x2c-TZVPPall on C and H, and the energies' basis on other atoms.", "energies": "Single points on those structures, each with a search for lower electronic states, in x2c-TZVPPall (quadruple zeta from K on) with added diffuse functions, and with no counterpoise correction. Open shells are unrestricted, and so is a singlet where that lowers it. Each species has the spin that is lowest in ωB97M-V, which is the main method. ωB97M(2) is a double hybrid. Its second-order term can fail badly for a partly filled d shell, above all in the first row.", "CCSD(T)": "On restricted Hartree–Fock orbitals, in x2c-TZVPPall, plus MP2's change on going to x2c-QZVPPall with added diffuse functions. Hf to Hg instead have cc-pwCVTZ-PP and cc-pwCVQZ-PP, with core potentials. The valence is correlated, with any shells just under it, and the rest is frozen. It isn't extrapolated to a complete basis.", "thermal_terms": "An ideal gas at 1 bar, of rigid rotors with PBE0-D3(BJ)'s unscaled harmonic vibrations. The entropy of modes under about 100 cm⁻¹ is damped by Grimme's formula. Only one conformer counts, so entropies and free energies of floppy molecules are rough. All the methods share these terms, and the spin–orbit shift.", "charges_and_bond_orders": "Intrinsic charges and spin populations come from the DFT code's own form of intrinsic atomic orbitals, and bond orders are Wiberg–Mayer indices in similar orbitals.", "spin_orbit_coupling": "Its shift is that of self-consistent two-component PBE0, in a triple-zeta basis with spin–orbit core potentials on heavy atoms. A light degenerate radical has its first-order lowering instead, and a free F, Cl or Br atom has its hydride's shift plus that lowering (an atom's from the DFT code's built-in PBE atom)."}, "check_against_measurements": "This reaction counts as unchecked, as the check had too few cases like it. On 20 measured enthalpies of splitting dimers (halides of Li, Na, K, Al, Ga, In, Sn and Fe, and Al2Me6), ωB97M-V is off by a mean of 5 kJ/mol (3.1%), and passes the marks that were set beforehand.", "check_of_the_search": "Of 139 random reactions that were searched again, with 2.5 times the effort and other random starts, 0 of 263 species and 2 of 32 saddles came out over 4 kJ/mol lower. The largest fall in a barrier was 41 kJ/mol (13%). The reaction enthalpies moved by a mean of 0.1 kJ/mol (0.04%). That leaves out 1 whose repeat hadn't ended.", "products_less_reactants": {"enthalpy_at_298_K_kJ_per_mol": {"ωB97M-V": 470.5, "PBE0-D3(BJ)": 468.2, "r²SCAN-D4": 466.7, "ωB97M(2)": 499.9, "CCSD(T)": 477.3}, "agreement": "The 5 values agree on its sign. They span 33 kJ/mol, or 7% of ωB97M-V's.", "its_parts_kJ_per_mol": {"ωB97M-V electronic energy": 478.2, "spin–orbit shift": 5.2, "PBE0-D3(BJ) zero-point energy": -13.3, "heating to 298 K": 0.4}, "PBE0-D3(BJ)_entropy_at_298_K_J_per_mol_K": 230, "ωB97M-V_Gibbs_energy_at_1_bar_kJ_per_mol": {"298 K": 402, "500 K": 353, "700 K": 304}, "D3(BJ)_dispersion's_part_of_PBE0's_value_kJ_per_mol": 24.4}, "ceilings_on_the_rate": {"method": "A rough ceiling, as no path was searched: the equilibrium constant, times the rate at which the two products would rejoin if every collision of hard spheres 5 Å across did so, and at most kT/h. A barrier to rejoining, a change of spin or the need to line up makes the real rate lower, perhaps by powers of ten. It's the forward rate alone, in the high-pressure limit, so a small molecule at a reactor's pressure can be far slower, and a surface far faster. The rates aren't checked against measurements, and an error of 10 kJ/mol changes one 8-fold at 300 °C. The methods share their entropies, whose error can be tenfold too, and isn't in the spread.", "200 °C": {"log10_of_the_rate_per_s": {"ωB97M-V": -30.5, "PBE0-D3(BJ)": -30.2, "r²SCAN-D4": -30.1, "ωB97M(2)": -33.7, "CCSD(T)": -31.2}, "spread_across_methods_in_powers_of_ten": 3.7, "in_ωB97M-V": {"set_by": "the products' parting", "ΔH_kJ_per_mol": 469, "log10_of_the_prefactor_of_exp(−ΔH/RT)_per_s": 21.3}}, "300 °C": {"log10_of_the_rate_per_s": {"ωB97M-V": -21.4, "PBE0-D3(BJ)": -21.2, "r²SCAN-D4": -21.0, "ωB97M(2)": -24.1, "CCSD(T)": -22.0}, "spread_across_methods_in_powers_of_ten": 3.0, "in_ωB97M-V": {"set_by": "the products' parting", "ΔH_kJ_per_mol": 468, "log10_of_the_prefactor_of_exp(−ΔH/RT)_per_s": 21.3}}, "400 °C": {"log10_of_the_rate_per_s": {"ωB97M-V": -15.0, "PBE0-D3(BJ)": -14.8, "r²SCAN-D4": -14.7, "ωB97M(2)": -17.3, "CCSD(T)": -15.5}, "spread_across_methods_in_powers_of_ten": 2.6, "in_ωB97M-V": {"set_by": "the products' parting", "ΔH_kJ_per_mol": 467, "log10_of_the_prefactor_of_exp(−ΔH/RT)_per_s": 21.2}}}, "species": [{"species": "[Au(Me-amd)]2", "name": "(N,N'-dimethylacetamidinato)gold dimer", "formula": "C8H18Au2N4", "spin": "singlet", "spins_tried": ["singlet", "quintet"], "starts_relaxed": {"by the learned potential": 86, "by DFT, until clearly higher": 3}, "in_PBE0-D3(BJ)": {"bonds_to_the_centre": [{"ligand": "Me-amd", "count": 2, "binds": "bridging", "distances_Å": {"Au–N": [2.029, 2.029]}, "sum_of_those_bonds'_orders": 0.91, "ligand's_intrinsic_charge_e": -0.37}], "angles_degrees": {"N–Au–N": [171]}, "distance_between_the_centres_Å": 2.678, "bond_order_between_the_centres": 0.08, "centre's_charge_e": {"intrinsic": 0.37, "Bader": 0.33}, "dipole_moment_D": 0.0, "highest_filled_level_eV": -5.1, "orbital_gap_eV": 4.77, "zero_point_energy_kJ_per_mol": 700.1, "entropy_at_298_K_J_per_mol_K": 587, "strongest_harmonic_infrared_bands_[cm⁻¹,km/mol]": [[1433, 142], [1504, 92], [1617, 858], [3002, 412], [3063, 160]], "atoms_Å": "Au 0.000 0.000 0.000; C 2.785 0.057 1.106; N 2.015 0.210 -0.115; C 2.646 0.457 -1.258; C 4.150 0.521 -1.238; N 2.030 0.663 -2.416; C 2.815 0.994 -3.590; H 3.485 0.882 1.270; H 2.098 0.042 1.948; H 3.351 -0.883 1.132; H 4.571 0.197 -2.186; H 4.565 -0.105 -0.454; H 4.485 1.546 -1.059; H 2.140 1.318 -4.378; H 3.378 0.136 -3.978; H 3.521 1.811 -3.409; Au 0.019 0.491 -2.633; C -2.761 0.371 -3.748; N -1.993 0.256 -2.522; C -2.627 0.035 -1.375; C -4.131 -0.028 -1.401; N -2.013 -0.148 -0.211; C -2.801 -0.441 0.971; H -3.468 -0.454 -3.882; H -2.073 0.349 -4.589; H -3.319 1.313 -3.809; H -4.539 0.610 -2.180; H -4.466 -1.050 -1.599; H -4.558 0.282 -0.452; H -3.367 0.429 1.326; H -3.503 -1.267 0.817; H -2.126 -0.734 1.772"}}, {"species": "Au(Me-amd)", "name": "(N,N'-dimethylacetamidinato)gold", "formula": "C4H9AuN2", "spin": "singlet", "spins_tried": ["singlet", "triplet"], "starts_relaxed": {"by the learned potential": 38, "by DFT, until clearly higher": 5}, "in_PBE0-D3(BJ)": {"bonds_to_the_centre": [{"ligand": "Me-amd", "count": 1, "binds": "by 1 of its 2 possible donor atoms", "distances_Å": {"Au–N": [1.985, 3.943]}, "sum_of_those_bonds'_orders": 0.92, "relaxed_force_constant_N_per_m": 239, "ligand's_intrinsic_charge_e": -0.29}], "centre's_charge_e": {"intrinsic": 0.29, "Bader": 0.24}, "dipole_moment_D": 2.53, "highest_filled_level_eV": -6.06, "orbital_gap_eV": 3.05, "zero_point_energy_kJ_per_mol": 343.4, "entropy_at_298_K_J_per_mol_K": 409, "strongest_harmonic_infrared_bands_[cm⁻¹,km/mol]": [[1345, 115], [1390, 57], [1672, 143], [2988, 83], [3037, 71]], "atoms_Å": "Au 0.000 0.000 0.000; C -2.026 -0.109 2.045; N -0.594 0.083 1.892; C -0.050 1.117 2.633; C 1.433 1.318 2.518; N -0.808 1.764 3.433; C -0.208 2.710 4.337; H -2.613 0.771 1.765; H -2.231 -0.307 3.100; H -2.335 -0.969 1.454; H 1.891 1.270 3.509; H 1.892 0.560 1.886; H 1.659 2.304 2.107; H -0.995 3.243 4.871; H 0.415 3.455 3.824; H 0.425 2.222 5.089"}}], "notes_on_the_results": {"remarks": ["The dimer is bridged by 2 Me-amd."]}, "run_times": ["search over shapes, conformers and spins, with the learned potential OrbMol-v2, 2 runs (16 to 32 atoms): 57 to 631 s each on 4 vCPUs (AMD EPYC, Intel Xeon).", "PBE0-D3(BJ) relaxations and vibrations, in the DFT code (32 atoms): 95 s on one H200.", "single points in four functionals, with PBE0's charges and bond orders, in the DFT code (32 atoms): 424 s on 16 vCPUs (AMD EPYC).", "PBE0-D3(BJ) relaxations and vibrations, in the DFT code (16 atoms): 822 s on 8 vCPUs (AMD EPYC).", "single points in four functionals, with PBE0's charges and bond orders, in the DFT code (16 atoms): 725 s on 8 vCPUs (AMD EPYC).", "PBE0 single points without and with spin–orbit coupling, in the DFT code (32 atoms): 53 s on 16 vCPUs (Intel Xeon).", "CCSD(T) in a triple-zeta basis, and MP2 in a quadruple-zeta one, in the DFT code (32 atoms): 119 s on one H200.", "PBE0 single points without and with spin–orbit coupling, in the DFT code (16 atoms): 13 s on 8 vCPUs (AMD EPYC).", "CCSD(T) in a triple-zeta basis, and MP2 in a quadruple-zeta one, in the DFT code (16 atoms): 463 s on 16 vCPUs (AMD EPYC)."]}